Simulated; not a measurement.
{"material": "A free film of monoclinic (P2₁/c) HfO2 with (001) faces, 7 layers of cations thick, at its crystal's own lattice, bare", "series": ["A free film of monoclinic (P2₁/c) HfO2 with (001) faces, at its crystal's own lattice, bare. What changes is the thickness.", "A free film of a compound in the phase monoclinic (P2₁/c) with (001) faces, 7 layers of cations thick, at its crystal's own lattice, bare. What changes is the compound.", "A free film of HfO2 with faces that come from the fluorite cube's {100}, 7 layers of cations thick, at its crystal's own lattice, bare. What changes is the phase and its face."], "method": "Plane-wave PAW DFT in VASP 6.6.1, with static nuclei and a 600 eV cutoff, on a neutral periodic film of Hf14O28 with 14 Å of vacuum and a dipole correction. It was cut from the crystal's r²SCAN+rVV10 structure (indexed on a cell of 5.087, 5.183 and 5.249 Å at 90.0°, 99.3° and 90.0°), with a face of 5.087 × 5.183 Å at 90.0°. Energies are on a 2×2 k-mesh that is shifted off Γ. Levels are on a 2×2 one with Γ, which can miss a band's edge, and so are HSE06's energies, as differences from r²SCAN+rVV10's. One-shot HSE06 is HSE06's energy and levels on r²SCAN+rVV10's orbitals, without self-consistency. There is no vibrational energy, substrate or electrode. The learned potential PET-MAD, with an electrostatic term of ours, relaxed 162 arrangements of a face on 1 cut between the layers of cations, with the inside held, and then 10 whole films. It also relaxed 3 starts made from the forms that like films take at another thickness or strain, in a smaller cell or in a like compound. With steps from PET-MAD, r²SCAN+rVV10 relaxed 1 structure. No larger cell was searched, and no other phase unless this film or a like one fell into it. Every atom was free, with no symmetry. The other functionals' values are single points on that structure and on its crystal's. Quantum ESPRESSO's are from its version 7.5, on PseudoDojo's norm-conserving files at 90 Ry. By our own marks, a film keeps its phase if at most a twentieth of its middle layers' bonds break, as few are new, and as vectors they lie within 0.42 Å of the crystal's on average. A bond that moves by over 1.2 Å counts as broken.", "known_errors": ["r²SCAN+rVV10's bare surface energies, as means over Wulff shapes, against 17 measured on oxides, nearly all by calorimetry on powders: 28% off on average (our mark is 25%), and 7 are too large in size; the changes between them are 79% off (mark 50%), and 37 of 49 go the right way. This missed our marks. The measurements disagree too: monoclinic ZrO2 has 3.45 J/m² by its heat of solution (Radha et al., 2009), and 1.93 by that of adsorbing water (Drazin and Castro, 2015).", "r²SCAN+rVV10's shifts of the outer atoms, against 18 from diffraction on TiO2, Al2O3, MgO and ZnO: 64% off on average (our mark is 40%), and 12 are too large in size; 16 of 18 have the right sign. This missed our marks.", "The crystals' ionisation energies in HSE06, one-shot or self-consistent, against 9 from photoemission on oxides and GaN: 7% off on average (our mark is 10%), and 3 are too large in size; the changes between them are 71% off (mark 50%), and 24 of 27 go the right way. This missed our marks.", "A search with twice the effort, from another seed, found a lower form, by over 0.02 J/m², in 0 of 40 bare films that keep their phase. The largest gain was 0.00 J/m², or 0% of their mean surface energy.", "The records give the forms so found, but a film with no such start may have missed as much.", "In PBEsol, Quantum ESPRESSO's energies for each area differ from VASP's by 1.1% on average, in 82 of our bare films.", "On average over the 348 of our bare HfO2 films that had both, one-shot HSE06 differs from self-consistent HSE06 by 0.3% in the energy for each area, +0.05 eV (+0.6%) in the ionisation energy and +0.13 eV (+2.5%) in the gap.", "Another code, our DFT code, with its own PAW files, puts the polar, antipolar and tetragonal crystals' r²SCAN+rVV10 energies over the monoclinic's within 2.1 meV per cation of VASP's, and within 3.5%."], "thickness_at_the_crystal's_density_nm": 1.81, "r²SCAN+rVV10_phase": "Of the 56 bonds that its middle has as cut, it has broken 0, and it has made 0 new. As vectors they lie 0.09 Å from the crystal's. The coordination there is 6.6. So it keeps its phase.", "energies": {"about": "The film's energy over that of its crystal, for the area of its two faces, so it's their mean.", "surface_energy_J_per_m2": {"r²SCAN+rVV10": 2.038, "r²SCAN": 1.771, "PBEsol": 1.702, "LDA": 1.992, "one-shot HSE06": 1.62, "HSE06": 1.616, "PBEsol in Quantum ESPRESSO": 1.693, "spread_as_percent_of_the_main_value": 21}, "the_compound's_usual_phase": "monoclinic (P2₁/c)", "the_film's_energy_over_that_phase's_crystal_meV_per_cation": {"r²SCAN+rVV10": 479.1, "r²SCAN": 416.3, "PBEsol": 400.2, "LDA": 468.2, "one-shot HSE06": 380.9, "HSE06": 379.8}}, "r²SCAN+rVV10_stress": {"about": "The film's stress beyond its crystal's, as the mean of its two faces. It's positive where a face would shrink, and x is along the cell's first axis.", "surface_stress_N_per_m": {"xx": 3.15, "yy": 4.36, "xy": 0.02}}, "levels_eV": {"the_top's_vacuum_over_the_bottom's": {"r²SCAN+rVV10": -0.02, "r²SCAN": -0.02, "PBEsol": -0.02, "LDA": -0.02, "HSE06": -0.01}, "about_the_edges": "Against the vacuum beside each face. The film's own edges are its last filled and first empty levels, wherever in the film they lie. The crystal's edges are those of the bulk, placed by the mean potential at the middle layers' cations, so they leave out surface states and confinement.", "the_film's_own_edges": {"r²SCAN+rVV10": {"top": {"ionisation_energy": 7.39, "electron_affinity": 3.21}, "bottom": {"ionisation_energy": 7.4, "electron_affinity": 3.22}, "gap": 4.18}, "one-shot HSE06": {"top": {"ionisation_energy": 8.16, "electron_affinity": 2.77}, "bottom": {"ionisation_energy": 8.17, "electron_affinity": 2.78}, "gap": 5.38}, "HSE06": {"top": {"ionisation_energy": 8.1, "electron_affinity": 2.84}, "bottom": {"ionisation_energy": 8.11, "electron_affinity": 2.86}, "gap": 5.25}}, "the_crystal's_edges": {"r²SCAN+rVV10": {"top": {"ionisation_energy": 7.76, "electron_affinity": 3.21}, "bottom": {"ionisation_energy": 7.77, "electron_affinity": 3.22}, "gap": 4.55}, "one-shot HSE06": {"top": {"ionisation_energy": 8.5, "electron_affinity": 2.74}, "bottom": {"ionisation_energy": 8.51, "electron_affinity": 2.75}, "gap": 5.76}, "HSE06": {"top": {"ionisation_energy": 8.48, "electron_affinity": 2.82}, "bottom": {"ionisation_energy": 8.49, "electron_affinity": 2.83}, "gap": 5.66}}}, "r²SCAN+rVV10_structure": {"about": "Coordinations are Hoppe's effective ones, with their weighted bond lengths. An anion's charge is Bader's, with its hydrogens'. A face's anions are those down to 1.2 Å under its outer layer of cations.", "space_group_within_0.05_A": "P2_1", "its_cut_leaves_two_like_faces": true, "the_crystal": {"coordination": 6.8, "bond_A": 2.125, "bader_charge_e": 2.65, "anions": ["4 O on 3 cations at 2.08 Å, -1.30 e", "4 O on 4 cations at 2.19 Å, -1.35 e"]}, "layers_of_cations_from_the_top": {"coordination": [4.9, 6.4, 6.6, 6.7, 6.6, 6.4, 4.9], "bond_A": [2.055, 2.115, 2.122, 2.123, 2.122, 2.115, 2.055], "bader_charge_e": [2.59, 2.65, 2.65, 2.65, 2.65, 2.65, 2.59]}, "spacings_between_them_A": [2.63, 2.621, 2.611, 2.611, 2.621, 2.631], "their_changes_from_the_crystal's_percent": [1.5, 1.2, 0.8, 0.8, 1.2, 1.6], "each_face's_anions_and_any_foreign_ones_inside": {"top": ["2 O on 2 cations at 2.03 Å, -1.28 e", "1 O on 3 cations at 2.04 Å, -1.27 e", "1 O on 4 cations at 2.23 Å, -1.36 e"], "bottom": ["2 O on 2 cations at 2.03 Å, -1.28 e", "1 O on 3 cations at 2.04 Å, -1.27 e", "1 O on 4 cations at 2.23 Å, -1.36 e"]}, "cell_A": [[5.087, 0.0, 0.0], [0.0, 5.183, 0.0], [0.0, 0.0, 31.8]], "fractional_positions": {"O": "0.2863 0.7940 0.7797; 0.8344 0.3068 0.7687; 0.7684 0.8008 0.7276; 0.3749 0.2488 0.7148; 0.3028 0.7346 0.6991; 0.9213 0.1782 0.6826; 0.8280 0.6807 0.6468; 0.4620 0.2485 0.6288; 0.3704 0.7617 0.6185; 0.0068 0.3281 0.5989; 0.9069 0.8293 0.5655; 0.5467 0.2581 0.5454; 0.4513 0.7444 0.5370; 0.0922 0.1728 0.5163; 0.9897 0.6728 0.4838; 0.6306 0.2445 0.4631; 0.5354 0.7581 0.4547; 0.1750 0.3292 0.4346; 0.0753 0.8281 0.4012; 0.7116 0.2618 0.3815; 0.6200 0.7486 0.3712; 0.2539 0.1811 0.3533; 0.1611 0.6788 0.3174; 0.7794 0.2349 0.3009; 0.7075 0.7492 0.2851; 0.3137 0.3011 0.2724; 0.2480 0.8072 0.2312; 0.7958 0.2946 0.2203", "Hf": "0.5268 0.5479 0.7511; 0.0645 0.0355 0.7434; 0.5920 0.9589 0.6706; 0.1516 0.4578 0.6584; 0.6735 0.5456 0.5887; 0.2393 0.0438 0.5756; 0.7578 0.9594 0.5066; 0.3242 0.4594 0.4934; 0.8428 0.5439 0.4245; 0.4086 0.0457 0.4113; 0.9305 0.9580 0.3416; 0.4901 0.4590 0.3294; 0.0179 0.5361 0.2566; 0.5555 0.0483 0.2489"}}, "run_times": ["a search of the faces with the learned potential PET-MAD, 2 runs (42 atoms): 138 to 232 s each on 16 vCPUs (AMD EPYC, Intel Xeon).", "relaxations with the learned potential PET-MAD (42 atoms): 28 s on 8 vCPUs (AMD EPYC).", "a film's PBEsol single point in Quantum ESPRESSO (42 atoms): 573 s on 16 vCPUs (AMD EPYC).", "a crystal's PBEsol single point in Quantum ESPRESSO (12 atoms): 43 s on 8 vCPUs (AMD EPYC)."]}